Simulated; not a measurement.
{"formula": "CaP2O6", "space_group": "P2_1/c", "property": "relaxed structure and formation energy", "method": {"name": "r²SCAN", "program": "dft", "known_error": "On oxides and halides in our tests, it missed measured formation enthalpies by 0.07 eV per atom and volumes by 1% on average. Its competing phases and elements may have used any of our builds. Put on one zero, their energies agreed within 0.13 meV per atom in nine of ten, but about one magnetic run in fifty ended in another state."}, "notes": ["A learned potential took the relaxation's first steps, and DFT finished it. No distortion of lower symmetry was looked for, except any that an order of spins or orbitals brings, so the crystal may be unstable against one.", "The hull is built from a list of measured and predicted phases of these elements, in the same method. Most of those were relaxed by a learned potential and then loosely by DFT, which in a few left the potential's cell as it was.", "A label such as Ca1 counts that element's sites, in the structure's order.", "The formation energy is relative to fcc Ca, black P (measured enthalpies usually start from red P or else from white P, which lies higher) and O₂ molecules.", "The gap in r²SCAN is typically 20 to 30% too narrow, by our tests."], "values": {"formation_energy_eV_per_atom": -2.717, "energy_above_hull_meV_per_atom": 0, "cohesive_energy_eV_per_atom": 5.6, "band_gap_eV": 6.37, "gap_is_direct": false, "least_direct_gap_eV": 6.39, "density_g_per_cm3": 2.86, "volume_Å3_per_atom": 12.77, "magnetic_order": "none", "dimensions_of_bonding": 3, "is_polar": false, "nearest_neighbours_Å": {"P–O": 1.48, "Ca–O": 2.34}, "neighbours": {"Ca1": "7 O at 2.34 to 2.66 Å", "Ca2": "8 O at 2.39 to 2.70 Å", "P1, P2, P3 and P4": "4 O at 1.48 to 1.60 Å", "O1": "1 P at 1.48 Å and 1 Ca at 2.34 Å", "O2, O6, O8 and O11": "2 P at 1.58 to 1.60 Å (135 to 141° apart)", "O3, O4, O5, O9, O10 and O12": "1 P at 1.48 to 1.50 Å and 2 Ca at 2.39 to 2.66 Å", "O7": "1 P at 1.50 Å and 2 Ca at 2.36 and 2.70 Å"}, "shortest_distances_of_other_pairs_Å": {"Ca–Ca": 3.65}, "lowest_mixture_of_other_formulas": [{"formula": "Ca4P6O19", "space_group": "P-1", "share_of_atoms": 0.537, "formation_energy_eV_per_atom": -2.828, "structure_is_from": "the Materials Project"}, {"formula": "Ca2P6O17", "space_group": "P2_1", "share_of_atoms": 0.463, "formation_energy_eV_per_atom": -2.564, "structure_is_from": "the Materials Project"}], "energy_above_that_mixture_meV_per_atom": -12}, "measured": ["Measured at an unlisted temperature: a = 6.996 Å, b = 7.714 Å, c = 16.960 Å and β = 90.39° (Acta Crystallographica C 45, 551, 1989; COD 2020364). The relaxed volume is 0.5% larger. In the measured cell, the relaxed fractional coordinates put every atom within 0.02 Å of its measured place.", "Measured: density 2.872 g/cm³ (monoclinic, crystalline polyphosphate fibre).", "Measured on Ca(PO3)2 (amorphous): formation enthalpy -587 kcal/mol (298 K).", "Measured on Ca(PO3)2 (amorphous): formation enthalpy -587 kcal/mol, or -2.828 eV/atom (298 K).", "Measured: volume 12.71 Å³/atom (diffraction)."], "structure": {"cell": {"a": 7.002, "b": 7.732, "c": 16.988, "beta": 90.39}, "sites": [["Ca", "4e", 0.0174, 0.1348, 0.3282], ["Ca", "4e", 0.4759, 0.6132, 0.1035], ["P", "4e", 0.1403, 0.1996, 0.537], ["P", "4e", 0.2187, 0.0085, 0.145], ["P", "4e", 0.2673, 0.7138, 0.9115], ["P", "4e", 0.3717, 0.5004, 0.3051], ["O", "4e", 0.0579, 0.0658, 0.1952], ["O", "4e", 0.0819, 0.7417, 0.9626], ["O", "4e", 0.1797, 0.0548, 0.5931], ["O", "4e", 0.1948, 0.1782, 0.4531], ["O", "4e", 0.2231, 0.676, 0.6187], ["O", "4e", 0.2334, 0.1234, 0.0669], ["O", "4e", 0.24, 0.5928, 0.8436], ["O", "4e", 0.2977, 0.5926, 0.3835], ["O", "4e", 0.2994, 0.5802, 0.2312], ["O", "4e", 0.3427, 0.1886, 0.8182], ["O", "4e", 0.4084, 0.0543, 0.1916], ["O", "4e", 0.4254, 0.661, 0.9662]], "relaxed_in": "r²SCAN", "before_relaxation": {"source": "a measured one from the Crystallography Open Database", "space_group": "P2_1/c", "cell": {"a": 6.996, "b": 7.714, "c": 16.96, "beta": 90.39}, "sites": [["Ca", "4e", 0.0185, 0.1372, 0.3283], ["Ca", "4e", 0.4754, 0.6135, 0.1033], ["P", "4e", 0.1398, 0.2004, 0.5373], ["P", "4e", 0.2195, 0.0087, 0.1453], ["P", "4e", 0.2665, 0.7147, 0.9115], ["P", "4e", 0.3714, 0.5006, 0.3052], ["O", "4e", 0.0598, 0.0645, 0.1956], ["O", "4e", 0.0815, 0.7426, 0.9623], ["O", "4e", 0.1794, 0.0548, 0.5928], ["O", "4e", 0.1948, 0.1804, 0.4536], ["O", "4e", 0.2237, 0.6757, 0.6187], ["O", "4e", 0.2331, 0.1236, 0.0678], ["O", "4e", 0.2399, 0.5927, 0.844], ["O", "4e", 0.2967, 0.592, 0.383], ["O", "4e", 0.2994, 0.5799, 0.2315], ["O", "4e", 0.3419, 0.1888, 0.8182], ["O", "4e", 0.4093, 0.0533, 0.1915], ["O", "4e", 0.4243, 0.6625, 0.9662]]}}, "notes_on_the_results": {"notes": ["Through its 7 O, Ca1 shares faces with 2 Ca, and corners with 7 P. Through its 8 O, Ca2 shares faces with 2 Ca, edges with 1 Ca and 1 P, and corners with 6 P. Through their 4 O, P1 and P4 each share corners with 4 Ca and 2 P (P–O–P 135 to 141°). Through its 4 O, P2 shares corners with 3 Ca and 2 P (P–O–P 135 to 140°). Through its 4 O, P3 shares an edge with 1 Ca, and corners with 2 Ca and 2 P (P–O–P 136 to 141°).", "Another structure of this formula, a measured one (COD 4000621) in space group Cc, lies 4 meV per atom below the crystal, which counts as a tie, and its volume is about 3% larger.", "The relaxed crystal is itself among the listed phases, one from the Materials Project, and the Materials Project or the COD lists a sample in its space group.", "No moments survive from a start with parallel spins.", "The band gap is indirect, from a point near k = (0, 0.33, 0) to Γ. At their nearest, the two edges' k-points lie 0.27 Å⁻¹ apart. The least direct gap lies at Γ. Here k is in the reciprocal axes of the conventional cell."]}, "run_times": {"relaxation_and_ground_state": ["The learned potential PET-MAD, first guess at the structure, which DFT may not use (72 atoms): 24 s on 4 vCPUs (AMD EPYC).", "r²SCAN single point, 2 runs (72 atoms): 3 s (48 k-points) and 4 s (12 k-points, spin-polarised) on one H100 GPU.", "r²SCAN relaxation (72 atoms, 12 k-points, 7 steps): 20 s on 16 vCPUs (AMD EPYC).", "r²SCAN single point with band energies (72 atoms, 12 k-points, bands at 41 k-points): 56 s on 16 vCPUs (Intel Xeon).", "r²SCAN single point with band energies (72 atoms, 12 k-points, bands at 30 k-points): 4 s on one H100 GPU.", "Together these used 22 vCPU-minutes and 10 s of an H100."]}}